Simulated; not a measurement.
{"formula": "Sm3Tl5", "space_group": "Cmcm", "property": "Bader charges", "method": {"name": "r²SCAN, with Bader's analysis of the density", "program": "our DFT code", "known_error": "In our tests on ten compounds of lanthanides with 4f in the core, our DFT code's charge on the lanthanide was 0.03 to 0.08 e higher than VASP's, and no other element's differed by more."}, "notes": ["Sites are numbered by element in the order of the structure's list, and are given only where an element's atoms differ by 0.05 e or more.", "A Bader charge is not an oxidation state: in a salt it's usually smaller, and in an alloy it also counts how the atoms share the space.", "Our own script averages the atoms' charges, and gives any maximum of the density on a bond between two like atoms of a non-metal or metalloid to those atoms.", "Electrons between the atoms, as in an electride, count as an atom's unless the density has a maximum there.", "The values leave out spin–orbit coupling.", "The remaining notes are on the crystal's structure and ground state.", "Sm is calculated as trivalent, with its 4f electrons held in the core, so their moment and levels are left out. Its PAW file is pslibrary's, regenerated with an added f projector that was set by agreement with VASP.", "The ground state's values with spin–orbit coupling are our DFT code's without it, plus the changes that VASP finds in r²SCAN, since our DFT code can't add it with our PAW files that hold 4f electrons in the core."], "structure": {"cell": {"a": 10.158, "b": 8.235, "c": 10.56}, "sites": [["Sm", "4c", 0, 0.1233, 0.25], ["Sm", "8e", 0.2965, 0, 0], ["Tl", "4c", 0, 0.5076, 0.25], ["Tl", "8f", 0, 0.1938, 0.5413], ["Tl", "8g", 0.2179, 0.7931, 0.25]], "relaxed_in": "r²SCAN", "starting_structure": "a calculated one from the Materials Project"}, "values": {"mean_charges_e": {"Sm": 1.41, "Tl": -0.85}, "charges_of_unlike_sites_e": {"Tl1": -0.63, "Tl2": -0.89, "Tl3": -0.91}, "mean_basin_volumes_Å3": {"Sm": 21.6, "Tl": 31.2}}, "ground_state": {"method": "r²SCAN", "program": "our DFT code", "energy_above_hull_meV_per_atom": 0, "magnetic_order_without_4f_moments": "none"}, "run_times": {"this_property": ["Our DFT code, r²SCAN single point with Bader charges (16 atoms, 216 k-points): 21 s on 16 vCPUs (AMD EPYC)."]}}